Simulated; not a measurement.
{"defect": "a dangling bond on Si, backed by three Si", "passivant": "F", "place": "0.9 Å into the Si from interface 1, the upper (001) face of Si under Al₂O₃", "stack": "Al₂O₃ on Si(001)", "series": ["one dangling bond's passivants (at H108, a dangling bond on Si, backed by three Si) in a stack of Al₂O₃ on Si(001), by the passivant", "F on the dangling bonds in a stack of Al₂O₃ on Si(001)"], "model": "The clean cell has 255 atoms and is 10.9 × 10.9 Å in the plane. It repeats 17 Å of Si and 15 Å of amorphous Al₂O₃, with no vacuum. The cell is a periodic stack of 17 Å of Si(001), at its own r²SCAN lattice in the plane, and 15 Å of amorphous Al₂O₃, of about 3.2 g/cm³. The channel's two faces have 24 Si–O and 4 Si–H bonds, and 2 Si–Si between their own atoms. The film has just enough oxygen to close every shell. The learned potentials NEP89 and PET-MAD melted the film and cooled it over about 110 ps, with restraints that kept the faces' chosen bonds, the layers and a small dipole, and kept it from crystallising. It was chosen from several such quenches for a clean gap and a weak field in the channel, in r²SCAN. r²SCAN made and undid 12 defects in it, to let it settle, and relaxed its atoms and its period. A real interface has many local structures, and this is only one model. The disorder of so small a cell leaves a built-in field of about 0.7 V/nm in the film, in HSE06, which shifts its levels with depth.", "method": "Plane-wave PAW DFT in our DFT code, with waves that fade out about a cutoff of 510 eV and end at 561, the one k-point (¼, ¼, ¼) and 0.01 eV of Gaussian smearing. The meta-GGA r²SCAN and the screened hybrid HSE06 each relaxed all the atoms, at a fixed lattice. The learned potential PET-MAD, which knows no charge, relaxed 12 starts of the bare defect and 42 with the passivant, and proposed their forms. Rough neutral single points, and then the relaxed states' orbitals, suggested which charges could be stable with the Fermi level between about -1.6 and 2.7 eV on HSE06's scale below. No charge past ±4 was tried, nor past ±2 in a cell that differs from the clean one only by an O atom or an added H. r²SCAN relaxed the likeliest forms, and any that were built by rule, with the charge +1, 0 or −1 when bare and 0 with the passivant. In each charge that the passivated one held, it also relaxed any new form among the lowest two that another learned potential found from those forms and 32 or more distortions. For the passivated defect that search had two rounds, whose starts and forms are counted together, repeats included. The second had more and other distortions, and handed up to twice as many forms to r²SCAN. HSE06 relaxed the lowest of them, and further starts. Each charge's lowest state was then solved again with a free spin and a search for lower electronic states. A charge counts only if it stays at the defect, and its periodic images are removed by this study's own solution of Komsa and Pasquarello's model for layered dielectrics. The single points are only of the charges that HSE06 holds. So small a cell can't show a shallow level. A layer's band edges are calculated apart, in the same functional on a k-mesh, and lined up by the potential at its inner atoms. They are the bulk material's, and lack a thin layer's confinement, though a monolayer's are those of the lone sheet. A crystal's have r²SCAN's shift from spin–orbit coupling, which nothing else has, and a glass's lie in the tails of its bands. No energy has vibrations or temperature.", "known_errors": "Against 10 measured activation energies of H₂'s reaction with dangling bonds and of the H's loss, with zero-point terms, HSE06 was 0.35 eV off on average (16% of their size). That missed our marks, but beat predicting no change between like cases. The others' mean misses were: HISS 0.36 eV (17%), r²SCAN 0.39 eV (18%). At the Si and Ge of a channel, its barriers counted from H₂ in the gas were on average 0.33 eV too low (21%), and its energies to free an H atom 0.48 eV too high (18%). Some of the measured barriers count from H₂ dissolved in the oxide, which could move that first error by 0.1 eV (6%) either way. Those are all in Si, SiGe, SiC or SiO₂, and no other material's, passivant's or step's energy was checked. r²SCAN's anharmonic X–H stretches were on average 2.6% from 12 measured ones, some of them on free surfaces. That failed our check, as it did no better between like cases than predicting no change. Against 10 measured levels of dangling bonds at Si and SiC under SiO₂, HSE06 was 0.58 eV off on average (28% of the gap). That failed our check, as it did no better between like cases than predicting no change. On Si its +1/0 levels were on average 0.31 eV too low (28%), and its 0/−1 levels 0.13 eV too high (12%). On SiC those of a C adatom over a second-layer C, which may not be the measured centre, were 2.01 eV too high (62%). Against 46 measured levels of main-group defects in bulk crystals, placed in the middle of such stacks' channels, HSE06 gave a value for 43, and was 0.13 eV off on average (7% of the gap). That missed our marks, but beat predicting no change between like cases. Against 24 measured levels of transition metals placed likewise, HSE06 was 0.18 eV off on average (13% of the gap). That passed our check. Against 9 measured levels in insulators, which are less surely assigned, HSE06 gave a value for 7, and was 0.54 eV off on average (8% of the insulator's calculated gap), mostly too low. That missed our marks, but beat predicting no change between like cases. Against 36 measured valence offsets at insulators, HSE06 was 0.73 eV off on average (36% of their size), mostly too low. That missed our marks, but beat predicting no change between like cases. HSE06's isotropic hyperfine couplings were a median of 22% from 9 measured ones. That missed our marks, but beat predicting no change between like cases. This stack's HSE06 barrier for holes from Si into amorphous Al₂O₃, as a mean over its interfaces, is 0.44 eV (14%) under the median of 4 laboratories' measurements, which span 0.8 eV. This stack's HSE06 barrier for electrons from the valence edge of Si into amorphous Al₂O₃, as a mean over its interfaces, is 0.74 eV (22%) under the median of 2 laboratories' measurements. A 4×4 k-mesh moved r²SCAN's formation energies of seven defects by up to 0.03 eV (about 1%) in a stack on Si that is 12 Å wide, and a Si vacancy's by 0.18 eV (about 5%) in one of 11 Å. The search for forms had one round unless the method says two, and it can miss a lower one, above all in a glass. After one round, a harder search put some charge over 0.1 eV lower in r²SCAN in 18 of 70 random defects, by 0.55 eV on average (19% of those formation energies) and up to 1.3. After two, a third round did so in 8 of 50 others, by 0.47 eV on average (23% of those formation energies) and up to 1.0. A state with fewer than two unpaired electrons had our DFT code's light search for lower electronic states, and its standard one lowered none of 180 such states. In 139 defects, VASP's r²SCAN levels on the same structures differed by 0.02 eV on average (0.8% of the first layer's HSE06 gap). In 73 cases drawn at random, a wider search from another seed found a passivated form over 0.1 eV lower in r²SCAN for 21, by up to 3.44 eV (74% of its binding energy). In 69 cases, VASP's r²SCAN binding energy on the same structures differed by 0.03 eV on average (0.5%).", "notes": ["The stack was built round an H atom at this site, so a larger passivant may have less room than one that was there as the insulator grew.", "In each charge the search preferred forms in which the passivant stays as a cap on that atom. One with other bonds can be lower.", "In HSE06 the passivant isn't only a cap, as it also bonds to other atoms: in charge 0, Al127. Such a charge's energies aren't those of one bond.", "The lone interstitial: In HSE06's charge +1 it brings the new bonds Si41–F256 and Si50–F256. In HSE06's charge −1 it brings the new bond Si26–F256.", "With the passivant: No other charge was run, as no form had an orbital at the defect that could take one in that range. This cell can't show a shallow level.", "The interstitial F that some binding energies count from isn't at the named place in every charge. In HSE06 its charge −1 lies 5.7 Å into the Si."], "conventions": "Edges, levels and orbitals count from each functional's own valence edge of Si, where that layer comes nearest to the bare defect, though a lone interstitial inside that layer counts from the edge at its own place. A built-in field makes that edge vary with depth, which moves any energy that changes the charge. A binding energy is what it takes to remove the passivant, and a reaction energy is negative where passivation gives energy off. An energy at an edge or at mid-gap has the Fermi level there in Si, and each defect in its lowest held charge. Atoms keep their numbers in the clean stack, added ones follow those, and z runs across the layers. Each near atom is at its periodic image nearest the defect, so a bond may cross the cell's edge. An IAO charge is an atom's charge in our DFT code's intrinsic atomic orbitals.", "band_edges_eV": {"HSE06": {"Si": {"valence": 0.0, "conduction": 1.13}, "amorphous Al₂O₃": {"valence": -2.19, "conduction": 3.25}}, "HISS": {"Si": {"valence": 0.0, "conduction": 1.41}, "amorphous Al₂O₃": {"valence": -2.62, "conduction": 3.89}}, "TASK": {"Si": {"valence": 0.0, "conduction": 1.0}, "amorphous Al₂O₃": {"valence": -1.85, "conduction": 4.27}}, "r²SCAN": {"Si": {"valence": 0.0, "conduction": 0.76}, "amorphous Al₂O₃": {"valence": -1.59, "conduction": 2.78}}, "G₀W₀ from HSE06, in the bulk crystal, on HSE06's scale, with no like correction to the defect's levels": {"known_error": "G₀W₀'s edges aren't shown to be better than the hybrids'. It has no vertex terms or vibrations, its gap of Si is 1.41 eV, or 26% over the 1.12 measured at room temperature, and a start from r²SCAN made seven crystals' gaps 6 to 15% narrower.", "Si": {"valence": -0.55, "conduction": 0.86}}}, "binding_energy_eV": {"against a free F atom": {"with both in charge 0": {"HSE06": 5.25, "HISS": 5.41, "r²SCAN": 5.41}, "at the valence edge": {"HSE06": 5.2, "HISS": 5.24, "r²SCAN": 5.41}, "at mid-gap": {"HSE06": 5.25, "HISS": 5.41, "r²SCAN": 5.41}, "at the conduction edge": {"HSE06": 4.72, "HISS": 4.87, "r²SCAN": 5.03}}, "against interstitial F, as found at one place 8.0 Å into the Si": {"at the valence edge, where HSE06 gives that the charge +1": {"HSE06": 2.04, "r²SCAN": 2.27}, "at mid-gap, where HSE06 gives that the charge +1": {"HSE06": 2.65, "r²SCAN": 2.65}, "at the conduction edge, where HSE06 gives that the charge −1": {"HSE06": 2.08, "r²SCAN": 2.28}}}, "reaction_energy_at_mid-gap_eV": {"exchanging atoms with F₂ molecules": {"HSE06": -4.48, "HISS": -4.76, "r²SCAN": -4.55}, "from HF, giving off 1/2 H₂": {"HSE06": -1.57, "HISS": -1.72, "r²SCAN": -1.73}}, "effect on the gap of Si": {"bare, it has a deep level in the gap; with the passivant, it is neutral across the gap": ["HSE06", "HISS", "r²SCAN"]}, "lowest_held_charges_as_the_Fermi_level_rises_through_that_gap": {"bare": {"HSE06": ["+1", "0", "−1"], "HISS": ["+1", "0", "−1"], "TASK": ["0", "−1"], "r²SCAN": ["0", "−1"]}, "passivated": {"HSE06": ["0"], "HISS": ["0"], "r²SCAN": ["0"]}}, "charge_transition_levels_eV": {"bare": {"+1/0": {"HSE06": 0.05, "HISS": 0.17, "TASK": -0.16, "r²SCAN": -0.2}, "0/−1": {"HSE06": 0.59, "HISS": 0.87, "TASK": 0.46, "r²SCAN": 0.38}}, "passivated": "No deep level was found."}, "agreement_of_the_functionals": {"spread_of_the_binding_energy_at_mid-gap": "0.16 eV, or 3% of HSE06's binding energy", "all_give_the_reaction_with_the_elements_one_sign": true, "all_give_one_effect_on_the_gap": true}, "bare_at_mid-gap_in_HSE06": [{"charge": "0", "net_spin_moment_mu_B": 1, "atoms": [{"atom": "Si97", "bonds_angstrom": {"Si91": 2.3, "Si94": 2.311, "Si98": 2.374}, "bond_angles_degrees": [106.4, 109.3, 120.7], "iao_charge": -0.02, "iao_charge_in_the_clean_stack": 0.07}], "largest_move_of_a_host_atom_angstrom": {"within 5 Å": 0.16, "beyond": 0.05}, "hirshfeld_spins": {"Si97": 0.46}, "hyperfine_couplings_MHz": [{"atom": "Si97", "isotope": "Si-29", "isotropic": -177.2, "principal_values": [-306.4, -113.3, -111.9]}, {"atom": "O216", "isotope": "O-17", "isotropic": -36.9, "principal_values": [-51.9, -29.6, -29.2]}, {"atom": "Si98", "isotope": "Si-29", "isotropic": -29.4, "principal_values": [-39.1, -25.6, -23.6]}, {"atom": "Al127", "isotope": "Al-27", "isotropic": 11.4, "principal_values": [9.0, 9.0, 16.2]}], "localised_orbitals": [{"eV": -0.29, "spin": "up", "filling": 1.0, "share_on_the_near_atoms": 0.63, "largest_shares": {"Si97": 0.28}}, {"eV": 1.05, "spin": "down", "filling": 0.0, "share_on_the_near_atoms": 0.71, "largest_shares": {"Si97": 0.32, "Si98": 0.06}}], "included_correction_for_periodic_images_eV": 0.0}], "passivated_in_HSE06": [{"charge": "0", "net_spin_moment_mu_B": 0, "atoms": [{"atom": "F256", "bonds_angstrom": {"Si97": 1.665, "Al127": 1.993}, "bond_angles_degrees": [122.9], "iao_charge": -0.46}, {"atom": "Si97", "bonds_angstrom": {"F256": 1.665, "Si94": 2.301, "Si91": 2.309, "Si98": 2.384}, "bond_angles_degrees": [97.3, 105.2, 107.8, 108.7, 108.7, 125.4], "iao_charge": 0.51, "iao_charge_in_the_clean_stack": 0.07}], "new_bonds_angstrom": {"Si97–F256": 1.67, "Al127–F256": 1.99}, "largest_move_of_a_host_atom_angstrom": {"within 5 Å": 0.25, "beyond": 0.05}, "included_correction_for_periodic_images_eV": -0.01, "near_atoms_angstrom": {"Si97": [0.14, 0.14, -0.81], "F256": [-0.14, -0.14, 0.81], "Al127": [1.2, 0.28, 2.22], "Si98": [1.81, 1.82, -0.54], "Si94": [-1.77, 1.17, -1.57], "Si91": [1.1, -1.74, -1.74], "O109": [1.73, 1.81, 1.11], "O216": [1.33, -1.45, 2.33], "O205": [0.02, 1.53, 2.73], "O245": [-2.47, 0.12, 2.58], "Al153": [0.7, 3.09, 2.2], "Si81": [-0.4, 2.45, -3.02], "Si82": [2.52, -0.38, -3.01], "O115": [-2.71, -2.62, 1.32], "Al169": [-1.42, 1.1, 3.61], "O139": [-1.04, -1.75, 3.73], "Al249": [-2.59, -1.76, 2.88], "Al214": [0.52, -2.65, 3.33], "Si73": [1.05, 1.03, -4.26]}}], "higher_forms_with_the_passivant": {"charge 0": {"r²SCAN": [{"eV_higher": 0.41, "net_spin_moment_mu_B": 0, "new_bonds_angstrom": {"Si97–F256": 1.62, "Al127–O164": 1.94}, "broken_bonds_angstrom": {"O109–Al127": 3.1}}, {"eV_higher": 0.98, "net_spin_moment_mu_B": 0, "new_bonds_angstrom": {"Si97–F256": 1.72, "Si100–O216": 1.77, "Al127–F256": 1.89}, "broken_bonds_angstrom": {"Si92–Si100": 3.24}}]}}, "run_times": ["r²SCAN relaxation in our DFT code, 33 runs (254 to 256 atoms): 63 to 702 s each on 16 vCPUs (AMD EPYC, AMD EPYC 9755, AMD EPYC 9R45, Intel Xeon, Intel Xeon 6975P-C, Intel Xeon Platinum 8259CL, Intel Xeon Platinum 8488C).", "search of the defect's forms with the learned potential PET-MAD, 5 runs (254 to 256 atoms): 224 to 393 s each on 16 vCPUs (AMD EPYC, Intel Xeon).", "r²SCAN single point with a search for lower states in our DFT code, 7 runs (254 to 256 atoms): 123 to 473 s each on 16 vCPUs (AMD EPYC, AMD EPYC 9755, Intel Xeon).", "r²SCAN rough single points on the proposed forms in our DFT code, 8 runs (254 to 256 atoms): 61 to 259 s each on 16 vCPUs (AMD EPYC, Intel Xeon).", "HSE06 relaxation in our DFT code, 6 runs (255 to 256 atoms): 289 to 1,316 s each on 16 vCPUs (AMD EPYC, Intel Xeon, Intel Xeon 6975P-C).", "HSE06 single point with a search for lower states in our DFT code, 5 runs (255 to 256 atoms): 433 to 1,117 s each on 32 vCPUs (AMD EPYC, Intel Xeon).", "HSE06 relaxation in our DFT code, 3 runs (254 atoms): 13 to 22 s each on one H200.", "HSE06 single point with a search for lower states in our DFT code, 3 runs (254 atoms): 31 to 35 s each on one H200.", "HISS single point with a search for lower states in our DFT code, 3 runs (254 atoms): 47 to 60 s each on one H200.", "HISS single point with a search for lower states in our DFT code, 2 runs (255 atoms): 512 to 832 s each on 32 vCPUs (AMD EPYC, Intel Xeon).", "TASK single point with a search for lower states in our DFT code, 4 runs (254 to 255 atoms): 87 to 494 s each on 16 vCPUs (AMD EPYC, Intel Xeon).", "relaxations with a learned potential, and not DFT, 6 runs (255 to 256 atoms): 5 to 13 s each on one shared H100."]}